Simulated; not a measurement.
{"formula": "Cd3P2", "space_group": "P4_2/nmc", "property": "an insulator's quasiparticle gap, as photoemission measures it", "method": {"name": "a repeat of G₀W₀, starting from the crystal as relaxed in r²SCAN", "program": "VASP 6.6.1", "settings": {"start": "r²SCAN"}, "as_run": ["VASP couldn't repeat G₀W₀ from r²SCAN. Its runs for the basis gave no result. GW on this cell needed more memory than we give it."], "the_first_calculation_in_general": "One step of many-body perturbation theory corrects a starting functional's band edges for screened exchange and correlation. Excitons, phonons and spin–orbit coupling, which usually lower absorption edges, are left out. Started from r²SCAN it averaged 0.1 eV above 24 simple solids' measured gaps, and started from HSE06 0.3, scattering by 0.2. From r²SCAN, shallow filled d levels left gaps too narrow, by 1.4 eV in CuCl and 0.5 in ZnO, probably partly because our basis is incomplete. Our DFT code calculates the quasiparticle levels. Our own scripts extrapolate them in plane waves and k-points, interpolate the corrections onto the crystal's denser bands, and for heavy atoms may estimate spin–orbit coupling from its effect in r²SCAN.", "caveats": ["This is the tetragonal Cd₃P₂, of the Zn₃P₂ type. It has also been described as cubic."]}, "values": {}, "structure": {"origin_choice": 2, "cell": {"a": 8.788, "c": 12.341}, "sites": [["Cd", "8g", 0.25, 0.0398, 0.1325], ["Cd", "8g", 0.25, 0.5068, 0.3998], ["Cd", "8g", 0.25, 0.5355, 0.8511], ["P", "4c", 0.75, 0.25, 0.0073], ["P", "4d", 0.25, 0.25, 0.4906], ["P", "8f", 0.0075, 0.9925, 0.25]], "relaxed_in": "r²SCAN", "starting_structure": "a calculated one from the Materials Project"}, "notes_on_the_results": {"notes": ["VASP couldn't repeat G₀W₀ from r²SCAN. Its runs for the basis gave no result. GW on this cell needed more memory than we give it.", "On its main run's k-points VASP gives 0.33 eV and our DFT code 0.31. VASP's figure is set aside, since the two codes' PAW files differ in so small a basis."]}, "run_times": {"this_calculation": ["VASP, G₀W₀@r²SCAN quasiparticle energies with their ground state, 2 runs (40 atoms, 1 k-point): 28 min (2,460 bands, 100 eV screening cutoff) and 29 min (2,580 bands, 105 eV screening cutoff) on 60 vCPUs (Intel Xeon).", "VASP, G₀W₀@r²SCAN quasiparticle energies with their ground state, out of memory (40 atoms, 1 k-point, 165 eV screening cutoff): 90 s on 60 vCPUs (Intel Xeon).", "Together these used 59 vCPU-hours."]}}